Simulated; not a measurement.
{"formula": "C15H19N", "space_group": "P-1", "property": "spin–orbit splittings at the band edges", "method": {"name": "r²SCAN with spin–orbit coupling", "program": "dft", "known_error": "In our tests on 11 semiconductors with no atom heavier than tellurium, r²SCAN's split-off energies were typically 5% under the measured ones (in Carrier and Wei, arXiv:cond-mat/0403409), while its gaps are usually too narrow, and its spin splittings have had only one test against measurement (Sakano et al., arXiv:1205.3005)."}, "notes": ["The bands, and so the gap, were made self-consistent with spin–orbit coupling, with no atom moved.", "The crystal has an inversion, which with time reversal keeps every level twofold, so no band's spins are split.", "Coordinates of k are in the reciprocal axes of the conventional cell.", "The remaining notes are on the crystal's structure and ground state.", "In a crystal of molecules, the gap in r²SCAN+rVV10 was typically 35 to 45% narrower than by G₀W₀ in our tests."], "structure": {"cell": {"a": 5.693, "b": 10.206, "c": 10.755, "alpha": 68.99, "beta": 87.6, "gamma": 79.82}, "sites": [["C", "2i", 0.0226, 0.1416, 0.3414], ["C", "2i", 0.0271, 0.8124, 0.9298], ["C", "2i", 0.0582, 0.7873, 0.0753], ["C", "2i", 0.1638, 0.2273, 0.1167], ["C", "2i", 0.1675, 0.8995, 0.7042], ["C", "2i", 0.1883, 0.2044, 0.2516], ["C", "2i", 0.1924, 0.8763, 0.8387], ["C", "2i", 0.2726, 0.4231, 0.6125], ["C", "2i", 0.2923, 0.3179, 0.543], ["C", "2i", 0.3382, 0.5641, 0.1287], ["C", "2i", 0.3429, 0.6961, 0.263], ["C", "2i", 0.3817, 0.8292, 0.2853], ["C", "2i", 0.4303, 0.5036, 0.7882], ["C", "2i", 0.4369, 0.4171, 0.6997], ["C", "2i", 0.4686, 0.7844, 0.4296], ["H", "2i", 0.0405, 0.1248, 0.4462], ["H", "2i", 0.0341, 0.8898, 0.0897], ["H", "2i", 0.0811, 0.2703, 0.8671], ["H", "2i", 0.1117, 0.5034, 0.5937], ["H", "2i", 0.1448, 0.2573, 0.5752], ["H", "2i", 0.1901, 0.5091, 0.1785], ["H", "2i", 0.1934, 0.6544, 0.326], ["H", "2i", 0.2184, 0.9086, 0.2662], ["H", "2i", 0.2635, 0.3742, 0.4353], ["H", "2i", 0.295, 0.2753, 0.0468], ["H", "2i", 0.2976, 0.9492, 0.6349], ["H", "2i", 0.2733, 0.4923, 0.8512], ["H", "2i", 0.3376, 0.2359, 0.2863], ["H", "2i", 0.3422, 0.9062, 0.8749], ["H", "2i", 0.3476, 0.562, 0.0279], ["H", "2i", 0.3346, 0.7316, 0.4955], ["H", "2i", 0.4196, 0.6176, 0.733], ["H", "2i", 0.4826, 0.8781, 0.4539], ["H", "2i", 0.4834, 0.1235, 0.7839], ["N", "2i", 0.2963, 0.7111, 0.1252]], "relaxed_in": "r²SCAN+rVV10", "starting_structure": "a measured one from the Crystallography Open Database"}, "values": {"r²SCAN_gap_without_the_coupling_eV": 3.72, "r²SCAN_gap_with_the_coupling_eV": 3.72, "valence_top_at": "near k = (0.48, 0.5, −0.12)", "conduction_bottom_at": "zone-boundary point k = (0, 0.5, 0)", "valence_spin_splitting_meV": 0, "valence_spin_splitting_coefficient_α_eV_Å": 0, "conduction_spin_splitting_meV": 0, "conduction_spin_splitting_coefficient_α_eV_Å": 0}, "ground_state": {"method": "r²SCAN+rVV10", "program": "dft", "energy_above_hull_meV_per_atom": 134, "magnetic_order": "none"}, "notes_on_the_results": {"notes": ["Without the coupling, neither edge is a threefold level that lies clear of the other bands, so no split-off energy is given."]}, "run_times": {"this_property": ["r²SCAN single point, 2 runs (70 atoms): 10 s (24 k-points) and 13 s (72 k-points) on 16 vCPUs.", "r²SCAN single point with band energies, 3 runs (70 atoms, 24 k-points): from 17 s (bands at 61 k-points) to 50 s (bands at 81 k-points) on 16 vCPUs (Intel Xeon), summing to 85 s.", "r²SCAN+SOC single point with band energies (70 atoms, 24 k-points, with a search for the band edges over many further k-points): 56 s on 16 vCPUs (Intel Xeon).", "Together these used 44 vCPU-minutes."]}}